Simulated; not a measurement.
{"reaction": "MoFCl4 → MoCl4 + F", "what": "Loss of F from tetrachlorofluoromolybdenum as a radical, in the gas", "about": "Each species is calculated as one uncharged molecule in vacuum, in its lowest form found, whatever its form in a real solid, liquid or vapour. Molecules are chosen to fill series, and some have never been made.", "series": ["Loss of F from MFCl4 as a radical, in the gas", "Loss of X from MoCl4X as a radical, in the gas", "Loss of F from MoFZ4 as a radical, in the gas", "Loss of F from MoFₙCl₅₋ₙ as a radical, in the gas"], "method": {"program": "The DFT code, in Gaussian basis sets, with all electrons and scalar relativity (X2C).", "structures": "Shapes, conformers and spins were searched with the learned potential OrbMol-v2. The lowest few of each spin were then relaxed in PBE0-D3(BJ), which also gave the harmonic vibrations. That used x2c-TZVPPall on C and H, and the energies' basis on other atoms.", "energies": "Single points on those structures, each with a search for lower electronic states, in x2c-TZVPPall (quadruple zeta from K on) with added diffuse functions, and with no counterpoise correction. Open shells are unrestricted, and so is a singlet where that lowers it. Each species has the spin that is lowest in ωB97M-V, which is the main method. ωB97M(2) is a double hybrid. Its second-order term can fail badly for a partly filled d shell, above all in the first row.", "CCSD(T)": "On restricted Hartree–Fock orbitals, in x2c-TZVPPall, plus MP2's change on going to x2c-QZVPPall with added diffuse functions. Hf to Hg instead have cc-pwCVTZ-PP and cc-pwCVQZ-PP, with core potentials. The valence is correlated, with any shells just under it, and the rest is frozen. It isn't extrapolated to a complete basis.", "thermal_terms": "An ideal gas at 1 bar, of rigid rotors with PBE0-D3(BJ)'s unscaled harmonic vibrations. The entropy of modes under about 100 cm⁻¹ is damped by Grimme's formula. Only one conformer counts, so entropies and free energies of floppy molecules are rough. All the methods share these terms, and the spin–orbit shift.", "charges_and_bond_orders": "Intrinsic charges and spin populations come from the DFT code's own form of intrinsic atomic orbitals, and bond orders are Wiberg–Mayer indices in similar orbitals.", "spin_orbit_coupling": "Its shift is that of self-consistent two-component PBE0, in a triple-zeta basis with spin–orbit core potentials on heavy atoms. A light degenerate radical has its first-order lowering instead, and a free F, Cl or Br atom has its hydride's shift plus that lowering (an atom's from the DFT code's built-in PBE atom)."}, "check_against_measurements": "On 30 measured transition metals' bond enthalpies (nearly all to F, Cl or methyl, and none of them to Zr or Hf), ωB97M-V is off by a mean of 18 kJ/mol (4.8%), and passes the marks that were set beforehand. Its changes between like molecules are 23% off, and 47 of the 49 clear ones have the right sign. The other methods' mean errors are PBE0-D3(BJ) 3.7%, r²SCAN-D4 6.2%, ωB97M(2) 5.3%, CCSD(T) 3.8% on 25. CCSD(T)'s leaves out 1 case with a free Cu atom or opposed spins, withheld by a rule made after this check showed that such values can be far off.", "check_of_the_search": "Of 139 random reactions that were searched again, with 2.5 times the effort and other random starts, 0 of 263 species and 2 of 32 saddles came out over 4 kJ/mol lower. The largest fall in a barrier was 41 kJ/mol (13%). The reaction enthalpies moved by a mean of 0.1 kJ/mol (0.04%). That leaves out 1 whose repeat hadn't ended.", "products_less_reactants": {"enthalpy_at_298_K_kJ_per_mol": {"ωB97M-V": 312.0, "PBE0-D3(BJ)": 314.2, "r²SCAN-D4": 348.8, "ωB97M(2)": 326.2, "CCSD(T)": 315.7}, "agreement": "The 5 values agree on its sign. They span 37 kJ/mol, or 12% of ωB97M-V's.", "its_parts_kJ_per_mol": {"ωB97M-V electronic energy": 316.8, "spin–orbit shift": -1.4, "PBE0-D3(BJ) zero-point energy": -7.4, "heating to 298 K": 4.0}, "PBE0-D3(BJ)_entropy_at_298_K_J_per_mol_K": 134, "ωB97M-V_Gibbs_energy_at_1_bar_kJ_per_mol": {"298 K": 272, "500 K": 246, "700 K": 221}, "D3(BJ)_dispersion's_part_of_PBE0's_value_kJ_per_mol": 4.4}, "the_broken_bond_in_PBE0-D3(BJ)": {"ligand": "F", "distances_Å": {"Mo–F": 1.805}, "bond_order": 0.86, "relaxed_force_constant_N_per_m": 441, "ligand's_intrinsic_charge_e": -0.37, "ligand's_Bader_charge_e": -0.56, "electronic_energy_to_part_the_unrelaxed_fragments_kJ_per_mol": 447, "their_relaxation_afterwards_kJ_per_mol": {"the rest": -128, "the ligand": 0}}, "ceilings_on_the_rate": {"method": "A rough ceiling, as no path was searched: the equilibrium constant, times the rate at which the two products would rejoin if every collision of hard spheres 5 Å across did so, and at most kT/h. A barrier to rejoining, a change of spin or the need to line up makes the real rate lower, perhaps by powers of ten. It's the forward rate alone, in the high-pressure limit, so a small molecule at a reactor's pressure can be far slower, and a surface far faster. The rates aren't checked against measurements, and an error of 10 kJ/mol changes one 8-fold at 300 °C. The methods share their entropies, whose error can be tenfold too, and isn't in the spread.", "200 °C": {"log10_of_the_rate_per_s": {"ωB97M-V": -17.6, "PBE0-D3(BJ)": -17.8, "r²SCAN-D4": -21.7, "ωB97M(2)": -19.2, "CCSD(T)": -18.0}, "spread_across_methods_in_powers_of_ten": 4.1, "in_ωB97M-V": {"set_by": "the products' parting", "ΔH_kJ_per_mol": 312, "log10_of_the_prefactor_of_exp(−ΔH/RT)_per_s": 16.9}}, "300 °C": {"log10_of_the_rate_per_s": {"ωB97M-V": -11.7, "PBE0-D3(BJ)": -11.9, "r²SCAN-D4": -15.0, "ωB97M(2)": -13.0, "CCSD(T)": -12.0}, "spread_across_methods_in_powers_of_ten": 3.4, "in_ωB97M-V": {"set_by": "the products' parting", "ΔH_kJ_per_mol": 312, "log10_of_the_prefactor_of_exp(−ΔH/RT)_per_s": 16.8}}, "400 °C": {"log10_of_the_rate_per_s": {"ωB97M-V": -7.5, "PBE0-D3(BJ)": -7.7, "r²SCAN-D4": -10.4, "ωB97M(2)": -8.6, "CCSD(T)": -7.8}, "spread_across_methods_in_powers_of_ten": 2.9, "in_ωB97M-V": {"set_by": "the products' parting", "ΔH_kJ_per_mol": 312, "log10_of_the_prefactor_of_exp(−ΔH/RT)_per_s": 16.7}}}, "species": [{"species": "MoFCl4", "name": "tetrachlorofluoromolybdenum", "formula": "Cl4FMo", "spin": "doublet", "⟨S²⟩_in_ωB97M-V": 0.755, "starts_relaxed": {"by the learned potential": 16, "by DFT, until clearly higher": 7}, "in_PBE0-D3(BJ)": {"bonds_to_the_centre": [{"ligand": "F", "count": 1, "distances_Å": {"Mo–F": 1.805}, "bond_order": 0.86, "relaxed_force_constant_N_per_m": 441, "ligand's_intrinsic_charge_e": -0.37}, {"ligand": "Cl", "count": 2, "distances_Å": {"Mo–Cl": 2.216}, "bond_order": 1.07, "relaxed_force_constant_N_per_m": 271, "ligand's_intrinsic_charge_e": -0.2}, {"ligand": "Cl", "count": 2, "distances_Å": {"Mo–Cl": 2.291}, "bond_order": 0.88, "relaxed_force_constant_N_per_m": 220, "ligand's_intrinsic_charge_e": -0.32}], "angles_degrees": {"Cl–Mo–Cl": [91, 111, 176], "Cl–Mo–F": [88, 124, 125]}, "centre's_charge_e": {"intrinsic": 1.41, "Bader": 2.27}, "centre's_intrinsic_spin_population": 0.84, "dipole_moment_D": 0.58, "highest_filled_level_eV": -7.87, "orbital_gap_eV": 2.7, "zero_point_energy_kJ_per_mol": 20.5, "entropy_at_298_K_J_per_mol_K": 397, "strongest_harmonic_infrared_bands_[cm⁻¹,km/mol]": [[154, 13], [404, 227], [426, 18], [442, 128], [715, 140]], "atoms_Å": "Mo 0.000 0.000 0.000; F -0.183 -0.946 -1.526; Cl -1.669 0.989 1.072; Cl 1.924 0.328 1.051; Cl -0.352 -1.950 1.150; Cl 0.335 1.860 -1.295"}}, {"species": "MoCl4", "name": "molybdenum tetrachloride", "formula": "Cl4Mo", "spin": "triplet", "⟨S²⟩_in_ωB97M-V": 2.01, "spins_tried": ["singlet", "triplet"], "electronic_energies_of_other_low_spins_over_this_one_kJ_per_mol": {"broken-symmetry singlet (a mixture of spins, with ⟨S²⟩ = 1.00 in ωB97M-V)": {"ωB97M-V": 30.9, "PBE0-D3(BJ)": 34.4, "r²SCAN-D4": 39.8, "ωB97M(2)": 31.2}}, "starts_relaxed": {"by the learned potential": 22, "by DFT, until clearly higher": 10}, "in_PBE0-D3(BJ)": {"bonds_to_the_centre": [{"ligand": "Cl", "count": 4, "distances_Å": {"Mo–Cl": 2.228}, "bond_order": 1.01, "relaxed_force_constant_N_per_m": 279, "ligand's_intrinsic_charge_e": -0.28}], "angles_degrees": {"Cl–Mo–Cl": [109, 110]}, "centre's_charge_e": {"intrinsic": 1.14, "Bader": 1.87}, "centre's_intrinsic_spin_population": 1.71, "dipole_moment_D": 0.0, "highest_filled_level_eV": -7.31, "orbital_gap_eV": 3.83, "zero_point_energy_kJ_per_mol": 13.1, "entropy_at_298_K_J_per_mol_K": 372, "strongest_harmonic_infrared_bands_[cm⁻¹,km/mol]": [[439, 296]], "atoms_Å": "Mo 0.000 0.000 0.000; Cl -0.144 1.817 -1.281; Cl -1.178 0.308 1.866; Cl 2.133 -0.372 0.525; Cl -0.811 -1.754 -1.109"}}, {"species": "F", "name": "fluorine atom", "formula": "F", "smiles": "[F]", "spin": "doublet", "⟨S²⟩_in_ωB97M-V": 0.752}], "run_times": ["search over shapes, conformers and spins, with the learned potential OrbMol-v2, 2 runs (5 to 6 atoms): 19 to 20 s each on 4 vCPUs (Intel Xeon).", "PBE0-D3(BJ) relaxations and vibrations, in the DFT code, 3 runs (1 to 6 atoms): 4 to 2,318 s each on 4 vCPUs (AMD EPYC).", "single points in four functionals, with PBE0's charges and bond orders, in the DFT code, 4 runs (1 to 6 atoms): 3 to 194 s each on 4 vCPUs (AMD EPYC).", "PBE0 single points without and with spin–orbit coupling, in the DFT code, 3 runs (2 to 6 atoms): 3 to 93 s each on 4 vCPUs (AMD EPYC).", "CCSD(T) in a triple-zeta basis, and MP2 in a quadruple-zeta one, in the DFT code (6 atoms): 432 s on 16 vCPUs (AMD EPYC).", "CCSD(T) in a triple-zeta basis, and MP2 in a quadruple-zeta one, in the DFT code (5 atoms): 303 s on 8 vCPUs (AMD EPYC).", "CCSD(T) in a triple-zeta basis, and MP2 in a quadruple-zeta one, in the DFT code (1 atoms): 4 s on 4 vCPUs (AMD EPYC).", "PBE0-D3(BJ) single points of the two unrelaxed fragments, in the DFT code (5 atoms): 16 s on 4 vCPUs (AMD EPYC)."]}